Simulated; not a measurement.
{"step": "Ru(EtCp)(dmpd)* + O* → Ru(dmpd)* + cyclo[C(CH2CH3)(O)CHCHCHCH]*", "abbreviations": {"dmpd": "2,4-dimethylpentadienyl, C7H11", "EtCp": "ethylcyclopentadienyl, C7H9"}, "face": "Ru(0001)", "about": "Part of a network of reactions for the thermal atomic layer deposition of Ru on itself. The slab was cut from the crystal at rev-vdW-DF2's lattice (a = 2.711, c = 4.276 Å), and is 6.4 Å thick, with its lowest 50% of atoms held. In rev-vdW-DF2's tests of this slab with Cl, CO and an adatom, a finer k-mesh than the energies' moved an energy of adsorption by up to 0.01 eV (0.5%), a wider cell (where the site was the same) by 0.01 eV (0.6%), and more held layers by 0.07 eV (3.3%), where the percentages are of those energies' mean size.", "method": "Plane-wave PAW DFT in our DFT code. rev-vdW-DF2 made the structures and vibrations, from starts that learned potentials proposed, and r²SCAN+rVV10, optB88-vdW and RPBE are single points on those structures. optB88-vdW is close kin to rev-vdW-DF2, so their agreement shows little, and RPBE has no dispersion, so it binds large fragments too weakly. A star marks what is adsorbed. Each fragment is alone in its cell on a clean face, where a film that grows is crowded and rough. Energies are electronic, with no zero-point energy unless they say so. The slab is Ru100, with its lowest 50 atoms held, in a cell of 1.59 nm² by 27.5 Å, with a dipole correction. Its k-mesh is 2×2 shifted for structures and 3×3 shifted for energies, which are extrapolated from a Gaussian smearing of 0.2 eV. Each energy had a search for lower electronic states. rev-vdW-DF2's also tested for a magnet, and the other methods have spin only where it found one. Wavenumbers are with the slab held still, so by the reduced mass the stretch of a bond to one of its atoms is too low, by up to about half where that atom is much the lighter. Reactants and products are each at their lowest found, and apart, from runs that aren't among those timed here. For a metal complex that any cycle doses, a whole silane, H2, O2, O3 and N2O, that is only among the forms in which it lands from the gas. Atoms count as bonded within 1.22 times the sum of their covalent radii plus 0.1 Å, and hollows of different stacking aren't told apart.", "search": "The learned potential PET-MAD began 64 scans, and refined the lowest. Another learned potential climbed from 32 copies of the lowest tops. DFT tried 3 of the lowest paths, and a lower one may exist. Moves between sites and conformers are taken to be faster than the step. One calculator jumped between all these structures, which is the likely cause of any warning on its trajectory's energy.", "known_errors": ["Against 15 barriers of small molecules on Ru, Rh, Ir and NiAl, derived from measurements (three are those of functionals that match molecular beams, one of them RPBE), the mean absolute error was 0.41 eV (46% of the mean size) in rev-vdW-DF2, 0.50 (55%) in r²SCAN+rVV10, 0.35 (39%) in optB88-vdW and 0.16 (18%) in RPBE. On average rev-vdW-DF2 put the 7 from the gas 0.56 eV (77%) too low, the 5 splittings on the surface 0.29 eV (31%) too low and the 3 recombinations 0.28 eV (22%) too high. In rev-vdW-DF2, 29 differences between them of over 0.2 eV (0.87 on average) were 58% off, and 86% had the right sign. So rev-vdW-DF2 missed our pass mark (0.2 eV and 25%, with differences under 50% off and 85% right in sign). RPBE met it. Trends between faces are barely tested. No measured case had a halogen, a precursor or a large ligand, or was on Mo or a silicide.", "In all 26 whole reactions that were checked against tabulated enthalpies (of metal halides, carbonyls and RuO₄), all four methods put the way from the gaseous precursor to the film too far uphill, by a mean 1.6 to 1.9 eV a molecule (47% to 57% of the mean size). Their spread doesn't show this error, and how it's shared among the steps is unknown.", "A random 162 steps were searched again on PET-MAD alone, about three times as hard and from another seed. In rev-vdW-DF2 its top was over 0.1 eV lower (about 14% of a typical barrier) in 24, and that much higher in 11. Only 10 of the lower ones were converged saddles that lead to the products, and those were at most 0.5 eV lower.", "As a test of the program alone, VASP made r²SCAN+rVV10 single points on the same structures for 1099 steps of smaller fragments without spin. Its barriers differed from our DFT code's by a mean 0.004 eV (0.6% of their mean size), and by at most 0.03."], "outcome": "On the lowest proposed path DFT couldn't converge this step's saddle, so the barrier is only an estimate, which may be too high or too low. The top is no stationary point: DFT relaxed it with its reacting coordinates held where PET-MAD's path was highest, and with springs on any other bond within the adsorbate that was about to part. Its distances from the slab were held too, as a first relaxation slid away from that point or was otherwise unsound. ", "reaction_energy_eV": {"rev-vdW-DF2": -1.01, "r²SCAN+rVV10": -1.08, "optB88-vdW": -0.85, "RPBE": -0.09, "range": "0.99 eV, 131% of their mean size (0.23 eV without RPBE)", "signs": "agree"}, "in_rev-vdW-DF2": {"apart": {"Ru(EtCp)(dmpd)*": "C to 1 Ru (×2)", "O*": "O to 3 Ru", "Ru(dmpd)*": "Ru to 4 Ru; C to 1 Ru; C to 3 Ru", "cyclo[C(CH2CH3)(O)CHCHCHCH]*": "O to 2 Ru; C to 1 Ru (×4)"}, "at_the_top": {"bonds_to_the_slab_Å": {"Ru1–Ru(s)": [2.48, 2.75, 2.99], "C13–Ru(s)": [2.38], "C28–Ru(s)": [2.29], "O36–Ru(s)": [1.96, 1.98, 2.03]}, "own_bonds_Å": {"Ru1–C2": 2.22, "Ru1–C5": 2.16, "C2–C5": 1.43, "C5–C6": 1.5, "Ru1–C10": 2.07, "C5–C10": 1.46, "Ru1–C12": 2.23, "C10–C12": 1.47, "Ru1–C13": 2.3, "C12–C13": 1.42, "C13–H15": 1.16, "C12–C16": 1.5, "C20–C24": 1.53, "C24–C27": 1.5, "C27–C28": 1.49, "C28–C30": 1.47, "C30–C32": 1.39, "C27–C34": 1.39, "C32–C34": 1.43}, "bader_charge_e": -0.94, "bader_charges_e": {"Ru1": 0.44, "C2": -0.15, "C5": -0.06, "C6": 0.04, "C10": -0.12, "C12": -0.04, "C13": -0.24, "C16": 0.03, "C20": 0.02, "C24": 0.07, "C27": -0.02, "C28": -0.18, "C30": -0.12, "C32": -0.04, "C34": -0.05, "O36": -0.86}, "work_function_eV": {"clean": 5.29, "with_it": 4.09}, "d_band_centre_of_the_bonded_atoms_when_clean_eV": -1.46, "largest_move_of_a_slab_atom_Å": 0.33}}, "notes": ["Ru(EtCp)(dmpd)* is taken as it lands from the gas, with no full bond from its Ru to the slab. A form with one may be much lower, and may be the one in which it lands on another face.", "Whatever has over nine atoms other than H is in a wider cell than the rest. Each energy is taken against its own cell's clean slab."], "notes_on_the_results": {"doubts": ["The minimum just before the top, with the reactants side by side, lies 1.53 eV below them apart, so the barrier from there is that much higher."]}, "run_times": ["a search for a fragment's poses with the learned potential PET-MAD (135 atoms): 786 s on 16 vCPUs (AMD EPYC).", "a search for a step's saddles with the learned potential PET-MAD (136 atoms): 7,718 s on 16 vCPUs (AMD EPYC).", "rev-vdW-DF2 search for a saddle and its ends in our DFT code, with the learned potential PET-MAD choosing the steps (136 atoms): 24,459 s on 16 vCPUs (AMD EPYC).", "rev-vdW-DF2 relaxation of a slab in our DFT code (100 atoms): 82 s on 16 vCPUs (AMD EPYC).", "rev-vdW-DF2 single point on a slab in our DFT code, with a search for lower electronic states, 3 runs (100 to 136 atoms): 43 to 1,616 s each on 16 vCPUs (AMD EPYC).", "r²SCAN+rVV10 single point on a slab in our DFT code, with a search for lower electronic states, 2 runs (100 to 136 atoms): 330 to 580 s each on 16 vCPUs (AMD EPYC).", "optB88-vdW single point on a slab in our DFT code, with a search for lower electronic states, 2 runs (100 to 136 atoms): 94 to 228 s each on 16 vCPUs (AMD EPYC).", "RPBE single point on a slab in our DFT code, with a search for lower electronic states, 2 runs (100 to 136 atoms): 73 to 186 s each on 16 vCPUs (AMD EPYC).", "searches for saddles and their ends with a learned potential, and not DFT (136 atoms): 51 s on one shared H100.", "rev-vdW-DF2 relaxation of a held top in our DFT code, with the learned potential PET-MAD choosing the steps (136 atoms): 229 s on 16 vCPUs (AMD EPYC).", "rev-vdW-DF2 force constants of an adsorbate by finite differences in our DFT code, 6 runs (136 atoms): 1,985 to 2,665 s each on 16 vCPUs (AMD EPYC, Intel Xeon)."]}